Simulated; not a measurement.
{"formula": "C16H22F4I2N2", "space_group": "P-1", "property": "refractive index and optical absorption", "method": {"name": "r²SCAN+rVV10 by independent particles, moved to HSE06's gap, without excitons, local fields, phonons or spin–orbit coupling", "program": "dft", "known_error": "In our tests on three crystals of molecules or rare-gas atoms the refractive index was 6 to 9% too high, partly because their relaxed cells are denser than the measured ones."}, "notes": ["Local fields, which are strong in a molecule or a molecular ion, would lower the index most along its bonds, and can halve the birefringence. If p, d or f levels of I form a band edge, spin–orbit coupling mixes them, which can brighten a weak or forbidden transition, though not one that parity forbids, and can shrink the spread between polarisations.", "The onsets rest on HSE06's gap, which is too narrow in such crystals, and leave out excitons, which lower a real edge and so take back much of that error, or reverse it. In our two tests, that gap lay 0.3 and 0.4 eV above the measured edge of absorption.", "The remaining notes are on the crystal's structure and ground state.", "In a crystal of molecules, the gap in r²SCAN+rVV10 was typically 35 to 45% narrower than by G₀W₀ in our tests."], "structure": {"cell": {"a": 5.17, "b": 5.942, "c": 15.034, "alpha": 99.5, "beta": 96.06, "gamma": 100.29}, "sites": [["C", "2i", 0.0222, 0.0026, 0.354], ["C", "2i", 0.1307, 0.2072, 0.4325], ["C", "2i", 0.2363, 0.96, 0.295], ["C", "2i", 0.2485, 0.4223, 0.3958], ["C", "2i", 0.3173, 0.5816, 0.9426], ["C", "2i", 0.4037, 0.694, 0.0318], ["C", "2i", 0.4179, 0.3863, 0.912], ["C", "2i", 0.4538, 0.3683, 0.3342], ["H", "2i", 0.0244, 0.7558, 0.5263], ["H", "2i", 0.0526, 0.1556, 0.6209], ["H", "2i", 0.0899, 0.4795, 0.3566], ["H", "2i", 0.1444, 0.959, 0.6882], ["H", "2i", 0.1595, 0.8186, 0.237], ["H", "2i", 0.2854, 0.1605, 0.4779], ["H", "2i", 0.3404, 0.5669, 0.4515], ["H", "2i", 0.3989, 0.9086, 0.3359], ["H", "2i", 0.3756, 0.6709, 0.6246], ["H", "2i", 0.4698, 0.1401, 0.2178], ["H", "2i", 0.4718, 0.4823, 0.6961], ["N", "2i", 0.3353, 0.1711, 0.2607], ["I", "2i", 0.0426, 0.7021, 0.8561], ["F", "2i", 0.3108, 0.8816, 0.0667], ["F", "2i", 0.3505, 0.2732, 0.8252]], "relaxed_in": "r²SCAN+rVV10", "starting_structure": "a measured one from the Crystallography Open Database"}, "values": {"refractive_index_at_long_wavelengths": 1.76, "electronic_permittivity": 3.1, "refractive_index_at_589_nm": 1.8, "refractive_index_at_589_nm_by_polarisation": {"at 45° from a": 1.62, "at 47° from b": 1.74, "at 49° from a": 2.02}, "birefringence_at_long_wavelengths": 0.346, "birefringence_at_589_nm": 0.398, "abbe_number": 26, "onset_of_direct_absorption_at_1_per_μm_eV": 4.84, "onset_above_band_gap_eV": 0.12, "onset_of_direct_absorption_at_10_per_μm_eV": 4.9, "direct_absorption_at_589_nm_per_μm": 0, "efficiency_of_an_ideal_solar_cell_0.5_μm_thick_by_direct_absorption_percent": 0.0}, "ground_state": {"method": "r²SCAN+rVV10", "program": "dft", "energy_above_hull_meV_per_atom": 241, "magnetic_order": "none"}, "notes_on_the_results": {"notes": ["Every transition is moved up by 0.88 eV, which makes the least direct gap 4.77 eV, as in HSE06. The band gap in HSE06 is 4.73 eV, and without phonons nothing is absorbed between the two.", "The transition across r²SCAN+rVV10's least direct gap, at Γ, is forbidden or nearly so: its Kane energy 2|p|²/m is under 0.01 eV. The first transition at that point whose mean Kane energy is 1 eV or more lies 0.34 eV higher.", "Some polarisation reaches 1 per μm at 4.83 eV, and at 5.11 eV all of them do, a spread of 0.28 eV. The first polarisation lies at 44° from a and the last at 45° from b, 88° apart.", "Up to 12 eV, the mean ε₂, smoothed by 0.1 eV, has peaks of 5.1 at 5.2 eV, 3.8 at 6.1 eV, 1.4 at 7.9 eV and 4.1 at 9.2 eV.", "The remaining notes are on the crystal's structure and ground state.", "Its volume ends 6% smaller than in the measured structure from which it began. The calculation leaves out thermal and zero-point expansion."]}, "run_times": {"this_property": ["HSE06 single point with band energies (46 atoms, 16 k-points, bands at 5 k-points): 34 s on 16 vCPUs (Intel Xeon).", "r²SCAN+rVV10 single point with independent-particle optics (46 atoms, 50 k-points, 188 bands, k·p interpolation between the k-points): 52 s on 16 vCPUs (Intel Xeon).", "r²SCAN+rVV10 single point with independent-particle optics (46 atoms, 50 k-points, 1 k-point for the optics, 69 empty bands): 39 s on 16 vCPUs (Intel Xeon).", "Together these used 33 vCPU-minutes."]}}